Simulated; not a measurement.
{"title": "Si₂H₆(g) + Cl* → SiH₃* + SiH₃Cl(g), at a surface Si atom on Cl-covered Si(111)", "sort": "exchange with a surface group", "process": "epitaxy on Si from the vapour, or its doping, pretreatment or contamination", "equation": "Si₂H₆(g) + Cl* → SiH₃* + SiH₃Cl(g)", "surface": "Cl-covered Si(111): unreconstructed. Each dangling bond bears Cl. The site is a surface Si atom. In the equation, * marks a group on the surface.", "molecules": ["disilane"], "series": [{"series": "exchange with a surface group, as the reaction changes (crystal: Si; face: (111); cover of the other sites: Cl; at a surface Si atom)", "what_changes": "the reaction", "here": "Si₂H₆(g) + Cl* → SiH₃* + SiH₃Cl(g)"}, {"series": "exchange with a surface group, as the face changes (reaction: Si₂H₆(g) + Cl* → SiH₃* + SiH₃Cl(g); crystal: Si; cover of the other sites: Cl)", "what_changes": "the face", "here": "(111), at a surface Si atom"}, {"series": "exchange with a surface group, as the crystal changes (reaction: Si₂H₆(g) + Cl* → SiH₃* + SiH₃Cl(g); face: (111); cover of the other sites: Cl)", "what_changes": "the crystal", "here": "Si, at a surface Si atom"}], "method": {"slab": "The slab has 8 atomic layers, and was built at the bulk's r²SCAN+rVV10 lattice constants. Its lowest two layers are held, as is the underside's ending of H. The top's reconstruction and cover were chosen, and weren't tested against others. For this record DFT relaxed all but the 27 held atoms of the slab's 90 (Si₇₂H₉Cl₉), in a periodic cell of 11.53 by 11.53 Å at 120° (1.15 nm²) that is 27.5 Å high. Any DFT that went into making the slab beforehand, as for its lattice constants, was done in our DFT code, another plane-wave PAW code.", "dft": "Plane-wave PAW DFT in VASP 6.6.1, with a cutoff of 500 eV, a 2×2 mesh of k-points shifted from Γ by 0.5 and 0.5 of a step, Gaussian smearing of 0.02 eV and a dipole correction. Each gas is one molecule in a box, at the same cutoff. The PAW datasets are VASP's Cl_h, H_GW and Si, whose projectors are applied in real space on slabs. Structures were converged on r²SCAN+rVV10's own forces, to 0.03 eV/Å unless a doubt says otherwise, by our optimiser, in which a learned potential only chooses the next point. Each energy is then a single point from a fresh start, with its total moment held at a whole number. Where a closed shell on a slab had orbitals that polarise easily, or a narrow gap, a start with opposed moments was tried too, and a triplet if that won, if the gap was narrow or, in r²SCAN+rVV10, if one atom had filled and empty levels close together. A molecule with a small gap was tried at other total moments. Other methods began from r²SCAN+rVV10's moments, and on a slab kept an open shell's total. The lowest state is given, and that search can miss a lower one. The values in HSE06-D3(BJ), rev-vdW-DF2 and RPBE are such single points on r²SCAN+rVV10's structures, and not those methods' own minima or saddles. RPBE has no dispersion term, so can put a state that dispersion binds, as it does a large adsorbed molecule, far too high. The values on a finer k-mesh are single points on the same structures. Short launches in RPBE start each run, seed its spins, and print the charges of r²SCAN+rVV10's orbitals, which they then hold still. Their energies and forces, of which VASP can warn, aren't used.", "search": "Paths were searched with the potential PET-MAD (PET-MAD-S 1.6, learned from r²SCAN without spin), with D3(BJ) added. From 1 choice of reacting atoms it relaxed 240 poses with the bonds half made, tried to climb from 48 of them to saddles, and drove the bonds from 78 other starts, and found 0 paths. A path, or another reaction altogether, may exist.", "zero_point_terms": "They are harmonic, from the vibrations of 13 atoms at and around the reacting bonds, with all the others held. Each is for r²SCAN+rVV10's own states, and needn't suit a method whose value is between others. DFT's are from central differences of 0.03 Å, which soften the turning of an X–H, so that a free H₂'s or HF's reads up to about 200i cm⁻¹. "}, "known_errors": ["This sort of step hasn't been checked against measurements. Where 17 of our saddles' energies from the gas were set against experiments, mostly for small molecules on silicon and metals, r²SCAN+rVV10 was off by 0.38 eV on average (70% of their mean size), and too low in 16. On the same structures the error was 0.30 eV (55%) in rev-vdW-DF2, 0.28 eV (51%) in RPBE. These checks, and any counts of repeated searches, are from calculations in our DFT code, another code. On our DFT code's structures for 81 cases, VASP's barriers and energies differed from that code's by a mean 0.016 eV in r²SCAN+rVV10 (1.4% of their mean size), by 0.009 eV or less in HSE06-D3(BJ) and RPBE (under 1%), and by 0.031 eV in rev-vdW-DF2 (3%). In the 38 quickest of 64 cases that were repeated whole, r²SCAN+rVV10's values differed by a median 0.013 eV (1%). But three of those searches ended with another path or site, and had values up to fourfold, or 1.5 eV, apart.", "In 94 random steps of this kind, a second search with two to four times the tries found a path more than 0.1 eV lower, or one with no barrier, in 6, where barriers averaged 1.0 eV. Six slower ones hadn't ended, and neither search can find a mechanism that wasn't among its routes.", "In our DFT code, a finer k-mesh moved barriers and reaction energies by under 0.01 eV on average (under 1%), and by 0.17 eV at most.", "Energies are electronic ones, extrapolated to no smearing, with no zero-point, thermal or entropy terms and no spin–orbit coupling. They hold for this slab and coverage, and the slab's size wasn't varied for this case."], "reacting_bonds": {"where_the_product's_search_began": "the two bonds swap partners", "bonds_to_form": ["Si91–Si5", "Si92–Cl89"], "bonds_to_break": ["Si91–Si92", "Si5–Cl89"]}, "outcome": "No path for this step was found, so the barrier is unknown. One search ended thus: “The search with the potential found no path.” The product is the lowest that a separate search with the potential found, relaxed by DFT.", "values": [{"quantity": "barrier", "definition": "No path was found.", "eV": null}, {"quantity": "reaction energy", "definition": "The energy of the products apart less that of the reactants apart. It's negative where the step releases energy.", "eV": {"r²SCAN+rVV10": -0.27, "HSE06-D3(BJ)": -0.34, "rev-vdW-DF2": -0.28, "RPBE": -0.03, "r²SCAN+rVV10 on a finer k-mesh": -0.27}, "agreement": "The slab's 3 methods with dispersion agree on the sign, and span 0.07 eV, or 26% of r²SCAN+rVV10's value.", "zero_point_term_to_add_eV": {"r²SCAN+rVV10": 0.04}}], "notes": ["HSE06-D3(BJ)'s exact exchange is on VASP's coarser grid (PRECFOCK = Fast). "], "states": {"about": "All of these are r²SCAN+rVV10's, unless a key names another method. An atom's number is its place in the cell, and a bonded neighbour is any atom within about 1.3 times the sum of the covalent radii, which at a saddle can be a mere contact. Stiff vibrations are the harmonic ones above 1300 cm⁻¹, of the atoms around the reacting bonds alone. A slab's gap and edges are those of the whole thin slab at its k-points, surface states and underside included, so they aren't the material's own. Those points omit Γ, so they can overstate even the slab's gap, and serve only to compare states. Where a molecule has no bound empty level, its LUMO is a state of its box. The dipole is the whole cell's, and is positive where its positive end is on top. Bader's charges are left out where their basins were doubtful, and on a slab with covalent bonds between like atoms, where their signs can mislead. Hirshfeld's are on another scale, and are usually several times smaller. ", "in_order": [{"state": "the surface before the step", "is": "a minimum", "lengths_Å": {"Si5–Cl89": 2.06}, "bonded_neighbours_Å": {"Si5": "Cl89 2.06, Si14 2.35, Si18 2.35, Si17 2.35", "Cl89": "Si5 2.06"}, "hirshfeld_charges_e": {"Si5": 0.1, "Cl89": -0.08}, "gap_eV": {"r²SCAN+rVV10": 1.19, "HSE06-D3(BJ)": 1.62}, "band_edges_from_the_vacuum_eV": {"r²SCAN+rVV10": {"highest_filled": -6.01, "lowest_empty": -4.82}, "HSE06-D3(BJ)": {"highest_filled": -6.25, "lowest_empty": -4.63}}, "dipole_e_Å": -0.69}, {"state": "the arriving gas", "is": "a molecule of Si₂H₆", "lengths_Å": {"Si91–Si92": 2.33}, "stiff_vibrations_per_cm": [2206, 2213, 2216, 2217, 2226, 2227], "bonded_neighbours_Å": {"Si91": "H96 1.48, H97 1.48, H98 1.48, Si92 2.33", "Si92": "H95 1.48, H93 1.48, H94 1.48, Si91 2.33"}, "hirshfeld_charges_e": {"Si91": 0.22, "Si92": 0.22}, "homo_lumo_gap_eV": {"r²SCAN+rVV10": 7.19, "HSE06-D3(BJ)": 7.48}}, {"state": "the surface after the step", "is": "a minimum", "lengths_Å": {"Si91–Si5": 2.37}, "stiff_vibrations_per_cm": [2253, 2276, 2276], "bonded_neighbours_Å": {"Si5": "Si14 2.36, Si18 2.36, Si17 2.36, Si91 2.37", "Si91": "H96 1.48, H97 1.48, H98 1.48, Si5 2.37"}, "hirshfeld_charges_e": {"Si5": 0.01, "Si91": 0.18}, "gap_eV": {"r²SCAN+rVV10": 1.21, "HSE06-D3(BJ)": 1.63}, "band_edges_from_the_vacuum_eV": {"r²SCAN+rVV10": {"highest_filled": -5.84, "lowest_empty": -4.64}, "HSE06-D3(BJ)": {"highest_filled": -6.15, "lowest_empty": -4.52}}, "dipole_e_Å": -0.57}, {"state": "the leaving gas", "is": "a molecule of SiH₃Cl", "lengths_Å": {"Si92–Cl89": 2.05}, "stiff_vibrations_per_cm": [2242, 2255, 2256], "bonded_neighbours_Å": {"Cl89": "Si92 2.05", "Si92": "H95 1.48, H94 1.48, H93 1.48, Cl89 2.05"}, "hirshfeld_charges_e": {"Cl89": -0.13, "Si92": 0.34}, "homo_lumo_gap_eV": {"r²SCAN+rVV10": 7.32, "HSE06-D3(BJ)": 7.89}}]}, "structures": {"about": "Positions in Å of the reacting groups and the atoms that hold them, with the vacuum along +z. The slab is periodic in its plane, so two bonded atoms may be printed a cell apart. The minima and saddles are r²SCAN+rVV10's.", "the surface before the step": "Si5 1.92 5.55 17.66; Si14 1.92 3.33 16.90; Si17 0.00 6.66 16.89; Si18 3.85 6.65 16.90; Cl89 1.92 5.55 19.72", "the surface after the step": "Si5 1.93 5.55 17.79; Si14 1.94 3.36 16.92; Si17 0.02 6.63 16.92; Si18 3.81 6.66 16.92; Si91 1.93 5.55 20.16; H96 2.52 6.81 20.63; H97 0.53 5.43 20.64; H98 2.72 4.40 20.64"}, "run_times": ["relaxations with the learned potential PET-MAD and D3(BJ) (90 atoms): 24 s on 8 vCPUs (AMD EPYC).", "search for the step's paths with the learned potential PET-MAD and D3(BJ), 2 runs (98 atoms): 5,084 to 15,235 s each on 16 vCPUs (AMD EPYC).", "search for the lowest product with the learned potential PET-MAD and D3(BJ) (98 atoms): 125 s on 16 vCPUs (Intel Xeon).", "r²SCAN+rVV10 relaxation in VASP, with the learned potential PET-MAD choosing the steps, 2 runs (90 to 93 atoms): 315 to 433 s each on 32 vCPUs (AMD EPYC, Intel Xeon).", "r²SCAN+rVV10 single point in VASP, after a rough start in RPBE, 4 runs (90 to 93 atoms): 322 to 1,539 s each on 32 vCPUs (AMD EPYC, Intel Xeon).", "r²SCAN+rVV10 relaxation of a molecule in VASP, with the learned potential PET-MAD choosing the steps, 2 runs (5 to 8 atoms): 123 to 258 s each on 8 vCPUs (AMD EPYC).", "r²SCAN+rVV10 single point of a molecule in VASP, after a rough start in RPBE, 4 runs (5 to 8 atoms): 48 to 136 s each on 8 vCPUs (AMD EPYC).", "rev-vdW-DF2 single point of a molecule in VASP, after a rough start in RPBE, 2 runs (5 to 8 atoms): 43 to 44 s each on 8 vCPUs (AMD EPYC).", "RPBE single point of a molecule in VASP, after a rough start in RPBE, 2 runs (5 to 8 atoms): 23 to 25 s each on 8 vCPUs (AMD EPYC).", "HSE06-D3(BJ) single point of a molecule in VASP, after a rough start in RPBE, 2 runs (5 to 8 atoms): 31 s each on 8 vCPUs (AMD EPYC).", "rev-vdW-DF2 single point in VASP, after a rough start in RPBE, 2 runs (90 to 93 atoms): 397 to 894 s each on 16 vCPUs (AMD EPYC).", "RPBE single point in VASP, after a rough start in RPBE, 2 runs (90 to 93 atoms): 160 to 304 s each on 16 vCPUs (AMD EPYC).", "HSE06-D3(BJ) single point in VASP, after a rough start in RPBE, 2 runs (90 to 93 atoms): 2,322 to 7,933 s each on 32 vCPUs (AMD EPYC).", "r²SCAN+rVV10 force constants by finite differences in VASP, 2 runs (90 to 93 atoms): 3,487 to 4,526 s each on 32 vCPUs (AMD EPYC).", "r²SCAN+rVV10 force constants by finite differences in VASP, 2 runs (5 to 8 atoms): 1,265 to 1,720 s each on 8 vCPUs (AMD EPYC)."]}